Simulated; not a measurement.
{"series": "on hydroxylated α-Al₂O₃(0001), with 15.3 bridging OH per nm²: first AlL₃ binds at O–H and loses L as HL; and in this step H₂O replaces the grafted group's L with OH, releasing HL", "what_changes": "the ligand L", "about": "These values are gathered from the members' own records, and the series may have further members that aren't given here. A pair of members is compared in the methods that have both. The methods disagree on it if two put it in opposite orders, each by more than any stated margin, and it's otherwise too close to tell if one is within that margin. Signs are counted likewise. A percentage is null where the mean size is within the margin. Agreement between methods doesn't show that they're right.", "quantities": [{"quantity": "the barrier from the lowest earlier minimum on the surface to the saddle, in eV", "methods_and_checks": ["Plane-wave PAW DFT on slabs in VASP 6.6.1, with no zero-point terms. A learned potential proposed the structures, r²SCAN+rVV10 converged them, and any other method is a single point on those. This sort of step missed our check against measurements. Against 4 measured apparent activation energies, of silanes with silica's OH and of water with Al–CH₃, with zero-point terms added, r²SCAN+rVV10 was off by 0.27 eV on average (31% of their mean size), and too low in 2. On the same structures the error was 0.26 eV (30%) in HSE06-D3(BJ), 0.28 eV (33%) in rev-vdW-DF2, 0.48 eV (56%) in RPBE. Of 5 differences over 0.3 eV between those cases, r²SCAN+rVV10 had the right sign in 3, and was off by 0.45 eV (55%) on average. One reference was measured in supercritical CO₂, and one is our slope through two measured rates. No barrier of a metal precursor, or on a nitride, was checked. As a rough test of energies, one molecule's ligand exchanges in r²SCAN+rVV10 released this share of a whole cycle's measured heat, which includes the film's condensation: 72% for Al₂O₃. These checks, and any counts of repeated searches, are from calculations in our DFT code, another code. On our DFT code's structures for 81 cases, VASP's barriers and energies differed from that code's by a mean 0.016 eV in r²SCAN+rVV10 (1.4% of their mean size), by 0.009 eV or less in HSE06-D3(BJ) and RPBE (under 1%), and by 0.031 eV in rev-vdW-DF2 (3%). In the 38 quickest of 64 cases that were repeated whole, r²SCAN+rVV10's values differed by a median 0.013 eV (1%). But three of those searches ended with another path or site, and had values up to fourfold, or 1.5 eV, apart. RPBE has no dispersion term, so can put a state that dispersion binds, as it does a large adsorbed molecule, far too high. The methods' agreement is therefore also counted without it."], "members": [{"member": "NMe₂", "note": "Its own record lists a doubt. Its barrier is out of a deeper well, in which a bond has already changed.", "r²SCAN+rVV10": 0.33, "HSE06-D3(BJ)": 0.4, "rev-vdW-DF2": 0.35, "RPBE": 0.53}, {"member": "OMe", "r²SCAN+rVV10": 0.39, "HSE06-D3(BJ)": 0.4, "rev-vdW-DF2": 0.37, "RPBE": 0.35}, {"member": "acac", "note": "Its value was withheld."}, {"member": "iBu", "r²SCAN+rVV10": 0.79, "HSE06-D3(BJ)": 0.91, "rev-vdW-DF2": 0.81, "RPBE": 0.75}], "agreement": {"margin": 0.03, "all methods but RPBE": {"on_each_member's_sign": {"agree": 3, "disagree": 0}, "on_each_pair's_order": {"agree": 2, "disagree": 0, "too_close_to_tell": 1}}, "all methods": {"on_each_member's_sign": {"agree": 3, "disagree": 0}, "on_each_pair's_order": {"agree": 2, "disagree": 1}}, "HSE06-D3(BJ) against r²SCAN+rVV10": {"on_each_member's_sign": {"agree": 3, "disagree": 0}, "on_each_pair's_order": {"agree": 2, "disagree": 0, "too_close_to_tell": 1}, "mean_difference": 0.0667, "mean_absolute_difference_as_percent_of_the_mean_size": 13.2, "mean_absolute_difference_in_changes_between_members_as_percent_of_their_mean_size": 23.9}, "rev-vdW-DF2 against r²SCAN+rVV10": {"on_each_member's_sign": {"agree": 3, "disagree": 0}, "on_each_pair's_order": {"agree": 2, "disagree": 0, "too_close_to_tell": 1}, "mean_difference": 0.00667, "mean_absolute_difference_as_percent_of_the_mean_size": 4.0, "mean_absolute_difference_in_changes_between_members_as_percent_of_their_mean_size": 8.7}, "RPBE against r²SCAN+rVV10": {"on_each_member's_sign": {"agree": 3, "disagree": 0}, "on_each_pair's_order": {"agree": 2, "disagree": 1}, "mean_difference": 0.04, "mean_absolute_difference_as_percent_of_the_mean_size": 18.5, "mean_absolute_difference_in_changes_between_members_as_percent_of_their_mean_size": 52.2}}}, {"quantity": "the largest rise on the whole way from the reactants to the products, any desorption included, in eV", "methods_and_checks": ["Plane-wave PAW DFT on slabs in VASP 6.6.1, with no zero-point terms. A learned potential proposed the structures, r²SCAN+rVV10 converged them, and any other method is a single point on those. This sort of step missed our check against measurements. Against 4 measured apparent activation energies, of silanes with silica's OH and of water with Al–CH₃, with zero-point terms added, r²SCAN+rVV10 was off by 0.27 eV on average (31% of their mean size), and too low in 2. On the same structures the error was 0.26 eV (30%) in HSE06-D3(BJ), 0.28 eV (33%) in rev-vdW-DF2, 0.48 eV (56%) in RPBE. Of 5 differences over 0.3 eV between those cases, r²SCAN+rVV10 had the right sign in 3, and was off by 0.45 eV (55%) on average. One reference was measured in supercritical CO₂, and one is our slope through two measured rates. No barrier of a metal precursor, or on a nitride, was checked. As a rough test of energies, one molecule's ligand exchanges in r²SCAN+rVV10 released this share of a whole cycle's measured heat, which includes the film's condensation: 72% for Al₂O₃. These checks, and any counts of repeated searches, are from calculations in our DFT code, another code. On our DFT code's structures for 81 cases, VASP's barriers and energies differed from that code's by a mean 0.016 eV in r²SCAN+rVV10 (1.4% of their mean size), by 0.009 eV or less in HSE06-D3(BJ) and RPBE (under 1%), and by 0.031 eV in rev-vdW-DF2 (3%). In the 38 quickest of 64 cases that were repeated whole, r²SCAN+rVV10's values differed by a median 0.013 eV (1%). But three of those searches ended with another path or site, and had values up to fourfold, or 1.5 eV, apart. RPBE has no dispersion term, so can put a state that dispersion binds, as it does a large adsorbed molecule, far too high. The methods' agreement is therefore also counted without it."], "members": [{"member": "NMe₂", "note": "Its own record lists a doubt. Its barrier is out of a deeper well, in which a bond has already changed.", "r²SCAN+rVV10": 0.85, "HSE06-D3(BJ)": 0.72, "rev-vdW-DF2": 0.74, "RPBE": 0.53}, {"member": "OMe", "r²SCAN+rVV10": 0.84, "HSE06-D3(BJ)": 0.7, "rev-vdW-DF2": 0.75, "RPBE": 0.35}, {"member": "acac", "note": "Its own record lists a doubt. Its largest rise ends at a product far above its lowest.", "r²SCAN+rVV10": 2.06, "HSE06-D3(BJ)": 2.0, "rev-vdW-DF2": 1.84, "RPBE": 1.39}, {"member": "iBu", "r²SCAN+rVV10": 0.79, "HSE06-D3(BJ)": 0.91, "rev-vdW-DF2": 0.81, "RPBE": 0.75}], "agreement": {"margin": 0.03, "all methods but RPBE": {"on_each_member's_sign": {"agree": 4, "disagree": 0}, "on_each_pair's_order": {"agree": 3, "disagree": 2, "too_close_to_tell": 1}}, "all methods": {"on_each_member's_sign": {"agree": 4, "disagree": 0}, "on_each_pair's_order": {"agree": 3, "disagree": 2, "too_close_to_tell": 1}}, "HSE06-D3(BJ) against r²SCAN+rVV10": {"on_each_member's_sign": {"agree": 4, "disagree": 0}, "on_each_pair's_order": {"agree": 3, "disagree": 2, "too_close_to_tell": 1}, "mean_difference": -0.0525, "mean_absolute_difference_as_percent_of_the_mean_size": 9.9, "mean_absolute_difference_in_changes_between_members_as_percent_of_their_mean_size": 22.3}, "rev-vdW-DF2 against r²SCAN+rVV10": {"on_each_member's_sign": {"agree": 4, "disagree": 0}, "on_each_pair's_order": {"agree": 3, "disagree": 2, "too_close_to_tell": 1}, "mean_difference": -0.1, "mean_absolute_difference_as_percent_of_the_mean_size": 9.7, "mean_absolute_difference_in_changes_between_members_as_percent_of_their_mean_size": 19.4}, "RPBE against r²SCAN+rVV10": {"on_each_member's_sign": {"agree": 4, "disagree": 0}, "on_each_pair's_order": {"agree": 3, "disagree": 2, "too_close_to_tell": 1}, "mean_difference": -0.38, "mean_absolute_difference_as_percent_of_the_mean_size": 33.5, "mean_absolute_difference_in_changes_between_members_as_percent_of_their_mean_size": 53.9}}}, {"quantity": "the saddle's energy from the gas, in eV", "methods_and_checks": ["Plane-wave PAW DFT on slabs in VASP 6.6.1, with no zero-point terms. A learned potential proposed the structures, r²SCAN+rVV10 converged them, and any other method is a single point on those. This sort of step missed our check against measurements. Against 4 measured apparent activation energies, of silanes with silica's OH and of water with Al–CH₃, with zero-point terms added, r²SCAN+rVV10 was off by 0.27 eV on average (31% of their mean size), and too low in 2. On the same structures the error was 0.26 eV (30%) in HSE06-D3(BJ), 0.28 eV (33%) in rev-vdW-DF2, 0.48 eV (56%) in RPBE. Of 5 differences over 0.3 eV between those cases, r²SCAN+rVV10 had the right sign in 3, and was off by 0.45 eV (55%) on average. One reference was measured in supercritical CO₂, and one is our slope through two measured rates. No barrier of a metal precursor, or on a nitride, was checked. As a rough test of energies, one molecule's ligand exchanges in r²SCAN+rVV10 released this share of a whole cycle's measured heat, which includes the film's condensation: 72% for Al₂O₃. These checks, and any counts of repeated searches, are from calculations in our DFT code, another code. On our DFT code's structures for 81 cases, VASP's barriers and energies differed from that code's by a mean 0.016 eV in r²SCAN+rVV10 (1.4% of their mean size), by 0.009 eV or less in HSE06-D3(BJ) and RPBE (under 1%), and by 0.031 eV in rev-vdW-DF2 (3%). In the 38 quickest of 64 cases that were repeated whole, r²SCAN+rVV10's values differed by a median 0.013 eV (1%). But three of those searches ended with another path or site, and had values up to fourfold, or 1.5 eV, apart. RPBE has no dispersion term, so can put a state that dispersion binds, as it does a large adsorbed molecule, far too high. The methods' agreement is therefore also counted without it."], "members": [{"member": "NMe₂", "note": "Its own record lists a doubt. Its barrier is out of a deeper well, in which a bond has already changed.", "r²SCAN+rVV10": -0.41, "HSE06-D3(BJ)": -0.32, "rev-vdW-DF2": -0.4, "RPBE": 0.1}, {"member": "OMe", "r²SCAN+rVV10": -0.37, "HSE06-D3(BJ)": -0.23, "rev-vdW-DF2": -0.31, "RPBE": 0.25}, {"member": "acac", "note": "Its value was withheld."}, {"member": "iBu", "r²SCAN+rVV10": 0.04, "HSE06-D3(BJ)": 0.23, "rev-vdW-DF2": 0.13, "RPBE": 0.51}], "agreement": {"margin": 0.03, "all methods but RPBE": {"on_each_member's_sign": {"agree": 3, "disagree": 0}, "on_each_pair's_order": {"agree": 3, "disagree": 0}}, "all methods": {"on_each_member's_sign": {"agree": 1, "disagree": 2}, "on_each_pair's_order": {"agree": 3, "disagree": 0}}, "HSE06-D3(BJ) against r²SCAN+rVV10": {"on_each_member's_sign": {"agree": 3, "disagree": 0}, "on_each_pair's_order": {"agree": 3, "disagree": 0}, "mean_difference": 0.14, "mean_absolute_difference_as_percent_of_the_mean_size": 51.2, "mean_absolute_difference_in_changes_between_members_as_percent_of_their_mean_size": 22.2}, "rev-vdW-DF2 against r²SCAN+rVV10": {"on_each_member's_sign": {"agree": 3, "disagree": 0}, "on_each_pair's_order": {"agree": 3, "disagree": 0}, "mean_difference": 0.0533, "mean_absolute_difference_as_percent_of_the_mean_size": 19.5, "mean_absolute_difference_in_changes_between_members_as_percent_of_their_mean_size": 17.8}, "RPBE against r²SCAN+rVV10": {"on_each_member's_sign": {"agree": 1, "disagree": 2}, "on_each_pair's_order": {"agree": 3, "disagree": 0}, "mean_difference": 0.533, "mean_absolute_difference_as_percent_of_the_mean_size": 195.1, "mean_absolute_difference_in_changes_between_members_as_percent_of_their_mean_size": 33.3}}}, {"quantity": "the adsorption energy, in eV", "methods_and_checks": ["Plane-wave PAW DFT on slabs in VASP 6.6.1, with no zero-point terms. A learned potential proposed the structures, r²SCAN+rVV10 converged them, and any other method is a single point on those. This sort of step missed our check against measurements. Against 4 measured apparent activation energies, of silanes with silica's OH and of water with Al–CH₃, with zero-point terms added, r²SCAN+rVV10 was off by 0.27 eV on average (31% of their mean size), and too low in 2. On the same structures the error was 0.26 eV (30%) in HSE06-D3(BJ), 0.28 eV (33%) in rev-vdW-DF2, 0.48 eV (56%) in RPBE. Of 5 differences over 0.3 eV between those cases, r²SCAN+rVV10 had the right sign in 3, and was off by 0.45 eV (55%) on average. One reference was measured in supercritical CO₂, and one is our slope through two measured rates. No barrier of a metal precursor, or on a nitride, was checked. As a rough test of energies, one molecule's ligand exchanges in r²SCAN+rVV10 released this share of a whole cycle's measured heat, which includes the film's condensation: 72% for Al₂O₃. These checks, and any counts of repeated searches, are from calculations in our DFT code, another code. On our DFT code's structures for 81 cases, VASP's barriers and energies differed from that code's by a mean 0.016 eV in r²SCAN+rVV10 (1.4% of their mean size), by 0.009 eV or less in HSE06-D3(BJ) and RPBE (under 1%), and by 0.031 eV in rev-vdW-DF2 (3%). In the 38 quickest of 64 cases that were repeated whole, r²SCAN+rVV10's values differed by a median 0.013 eV (1%). But three of those searches ended with another path or site, and had values up to fourfold, or 1.5 eV, apart. RPBE has no dispersion term, so can put a state that dispersion binds, as it does a large adsorbed molecule, far too high. The methods' agreement is therefore also counted without it."], "members": [{"member": "NMe₂", "note": "Its own record lists a doubt. Its barrier is out of a deeper well, in which a bond has already changed.", "r²SCAN+rVV10": -0.69, "HSE06-D3(BJ)": -0.64, "rev-vdW-DF2": -0.65, "RPBE": -0.25}, {"member": "OMe", "r²SCAN+rVV10": -0.76, "HSE06-D3(BJ)": -0.63, "rev-vdW-DF2": -0.68, "RPBE": -0.1}, {"member": "acac", "note": "Its own record lists a doubt. Its largest rise ends at a product far above its lowest.", "r²SCAN+rVV10": -0.9, "HSE06-D3(BJ)": -0.84, "rev-vdW-DF2": -0.84, "RPBE": -0.41}, {"member": "iBu", "r²SCAN+rVV10": -0.75, "HSE06-D3(BJ)": -0.68, "rev-vdW-DF2": -0.68, "RPBE": -0.24}], "agreement": {"margin": 0.03, "all methods but RPBE": {"on_each_member's_sign": {"agree": 4, "disagree": 0}, "on_each_pair's_order": {"agree": 3, "disagree": 0, "too_close_to_tell": 3}}, "all methods": {"on_each_member's_sign": {"agree": 4, "disagree": 0}, "on_each_pair's_order": {"agree": 3, "disagree": 1, "too_close_to_tell": 2}}, "HSE06-D3(BJ) against r²SCAN+rVV10": {"on_each_member's_sign": {"agree": 4, "disagree": 0}, "on_each_pair's_order": {"agree": 4, "disagree": 0, "too_close_to_tell": 2}, "mean_difference": 0.0775, "mean_absolute_difference_as_percent_of_the_mean_size": 10.0, "mean_absolute_difference_in_changes_between_members_as_percent_of_their_mean_size": 39.1}, "rev-vdW-DF2 against r²SCAN+rVV10": {"on_each_member's_sign": {"agree": 4, "disagree": 0}, "on_each_pair's_order": {"agree": 3, "disagree": 0, "too_close_to_tell": 3}, "mean_difference": 0.0625, "mean_absolute_difference_as_percent_of_the_mean_size": 8.1, "mean_absolute_difference_in_changes_between_members_as_percent_of_their_mean_size": 20.3}, "RPBE against r²SCAN+rVV10": {"on_each_member's_sign": {"agree": 4, "disagree": 0}, "on_each_pair's_order": {"agree": 3, "disagree": 1, "too_close_to_tell": 2}, "mean_difference": 0.525, "mean_absolute_difference_as_percent_of_the_mean_size": 67.7, "mean_absolute_difference_in_changes_between_members_as_percent_of_their_mean_size": 106.2}}}, {"quantity": "the reaction energy, in eV", "methods_and_checks": ["Plane-wave PAW DFT on slabs in VASP 6.6.1, with no zero-point terms. A learned potential proposed the structures, r²SCAN+rVV10 converged them, and any other method is a single point on those. This sort of step missed our check against measurements. Against 4 measured apparent activation energies, of silanes with silica's OH and of water with Al–CH₃, with zero-point terms added, r²SCAN+rVV10 was off by 0.27 eV on average (31% of their mean size), and too low in 2. On the same structures the error was 0.26 eV (30%) in HSE06-D3(BJ), 0.28 eV (33%) in rev-vdW-DF2, 0.48 eV (56%) in RPBE. Of 5 differences over 0.3 eV between those cases, r²SCAN+rVV10 had the right sign in 3, and was off by 0.45 eV (55%) on average. One reference was measured in supercritical CO₂, and one is our slope through two measured rates. No barrier of a metal precursor, or on a nitride, was checked. As a rough test of energies, one molecule's ligand exchanges in r²SCAN+rVV10 released this share of a whole cycle's measured heat, which includes the film's condensation: 72% for Al₂O₃. These checks, and any counts of repeated searches, are from calculations in our DFT code, another code. On our DFT code's structures for 81 cases, VASP's barriers and energies differed from that code's by a mean 0.016 eV in r²SCAN+rVV10 (1.4% of their mean size), by 0.009 eV or less in HSE06-D3(BJ) and RPBE (under 1%), and by 0.031 eV in rev-vdW-DF2 (3%). In the 38 quickest of 64 cases that were repeated whole, r²SCAN+rVV10's values differed by a median 0.013 eV (1%). But three of those searches ended with another path or site, and had values up to fourfold, or 1.5 eV, apart. RPBE has no dispersion term, so can put a state that dispersion binds, as it does a large adsorbed molecule, far too high. The methods' agreement is therefore also counted without it."], "members": [{"member": "NMe₂", "note": "Its own record lists a doubt. In RPBE another of its products lies lower. Its barrier is out of a deeper well, in which a bond has already changed.", "r²SCAN+rVV10": -0.72, "HSE06-D3(BJ)": -0.54, "rev-vdW-DF2": -0.6, "RPBE": -0.81}, {"member": "OMe", "r²SCAN+rVV10": -0.04, "HSE06-D3(BJ)": -0.04, "rev-vdW-DF2": -0.03, "RPBE": -0.2}, {"member": "acac", "note": "Its own record lists a doubt. Its largest rise ends at a product far above its lowest.", "r²SCAN+rVV10": 0.38, "HSE06-D3(BJ)": 0.46, "rev-vdW-DF2": 0.31, "RPBE": -0.49}, {"member": "iBu", "r²SCAN+rVV10": -1.77, "HSE06-D3(BJ)": -1.6, "rev-vdW-DF2": -1.69, "RPBE": -2.13}], "agreement": {"margin": 0.03, "all methods but RPBE": {"on_each_member's_sign": {"agree": 3, "disagree": 0, "too_close_to_tell": 1}, "on_each_pair's_order": {"agree": 6, "disagree": 0}}, "all methods": {"on_each_member's_sign": {"agree": 2, "disagree": 1, "too_close_to_tell": 1}, "on_each_pair's_order": {"agree": 5, "disagree": 1}}, "HSE06-D3(BJ) against r²SCAN+rVV10": {"on_each_member's_sign": {"agree": 4, "disagree": 0}, "on_each_pair's_order": {"agree": 6, "disagree": 0}, "mean_difference": 0.107, "mean_absolute_difference_as_percent_of_the_mean_size": 14.8, "mean_absolute_difference_in_changes_between_members_as_percent_of_their_mean_size": 8.8}, "rev-vdW-DF2 against r²SCAN+rVV10": {"on_each_member's_sign": {"agree": 3, "disagree": 0, "too_close_to_tell": 1}, "on_each_pair's_order": {"agree": 6, "disagree": 0}, "mean_difference": 0.035, "mean_absolute_difference_as_percent_of_the_mean_size": 9.6, "mean_absolute_difference_in_changes_between_members_as_percent_of_their_mean_size": 9.0}, "RPBE against r²SCAN+rVV10": {"on_each_member's_sign": {"agree": 3, "disagree": 1}, "on_each_pair's_order": {"agree": 5, "disagree": 1}, "mean_difference": -0.37, "mean_absolute_difference_as_percent_of_the_mean_size": 50.9, "mean_absolute_difference_in_changes_between_members_as_percent_of_their_mean_size": 35.6}}}]}